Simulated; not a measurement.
{"formula": "CeFe4B4", "space_group": "P4_2/n", "property": "Bader charges", "method": {"name": "r²SCAN, with Bader's analysis of the density", "program": "our DFT code", "known_error": "In our tests on over 100 crystals, our DFT code's and VASP's mean charges of an element differed by 0.01 e in the median, and by about 0.3 e at most, in perchlorates, where our DFT code's match a calculation with all the electrons."}, "notes": ["A Bader charge is not an oxidation state: in a salt it's usually smaller, and in an alloy it also counts how the atoms share the space.", "Our own script averages the atoms' charges, and gives any maximum of the density on a bond between two like atoms of a non-metal or metalloid to those atoms.", "Electrons between the atoms, as in an electride, count as an atom's unless the density has a maximum there.", "The remaining notes are on the crystal's structure and ground state.", "r²SCAN leaves the 4f electron of trivalent Ce at the Fermi level, which can make an insulator a metal. A partly filled 4f shell has several states in r²SCAN, and a calculation can end in one that is up to 0.1 eV per atom above the lowest. r²SCAN puts the magnetic metals Cr, Fe and Co too low in energy beside many of their compounds, so one that has been made can seem unstable, most of all where that element is among its competing phases.", "r²SCAN can give a metal moments that are too large, or that the real one lacks, and can choose the wrong order."], "values": {"mean_charges_e": {"Ce": 1.56, "Fe": 0.23, "B": -0.62}, "mean_basin_volumes_Å3": {"Ce": 17.8, "Fe": 10.2, "B": 9.1}}, "structure": {"origin_choice": 2, "cell": {"a": 7.041, "c": 3.839}, "sites": [["Ce", "2a", 0.25, 0.25, 0.25], ["Fe", "8g", 0.1176, 0.6334, 0.1423], ["B", "8g", 0.0492, 0.916, 0.1429]], "relaxed_in": "r²SCAN", "starting_structure": "a calculated one from the Materials Project"}, "ground_state": {"method": "r²SCAN", "program": "our DFT code", "energy_above_hull_meV_per_atom": 58, "magnetic_order": "antiferromagnetic"}, "run_times": {"this_property": ["Our DFT code, r²SCAN single point with Bader charges (36 atoms, 256 k-points, spin-polarised): 92 s on 16 vCPUs (AMD EPYC)."]}}